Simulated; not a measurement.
{"formula": "Cs3Sr2CaF9", "space_group": "P-3m1", "property": "electric field gradients and quadrupole couplings", "method": {"name": "r²SCAN", "program": "dft", "known_error": "In our tests on 74 crystals, 83 quadrupole couplings of various elements lay typically 10% from the measured ones, and within 25% four times in five, though small ones can be far off."}, "notes": ["The gradients are for atoms at rest. Vzz is the tensor's principal value of largest size. A coupling is the size of eQVzz/h, for the isotope's tabulated quadrupole moment Q (Stone, IAEA, INDC(NDS)-0833, 2021). A site's number counts its element's sites in the structure's order.", "The remaining notes are on the crystal's structure and ground state.", "The gap of a halide in r²SCAN is typically 25 to 35% too narrow, by our tests."], "structure": {"cell": {"a": 6.612, "c": 8.107}, "sites": [["Cs", "1a", 0, 0, 0], ["Cs", "2d", "1/3", "2/3", 0.3339], ["Sr", "2d", "1/3", "2/3", 0.8253], ["Ca", "1b", 0, 0, 0.5], ["F", "3e", 0.5, 0, 0], ["F", "6i", 0.1609, 0.8391, 0.6589]], "relaxed_in": "r²SCAN", "starting_structure": "a calculated one from the Alexandria database"}, "values": {"sites": {"Cs1": {"Vzz_1e21_V_per_m2": -1.02, "asymmetry": 0.0, "isotope": "133Cs", "quadrupole_coupling_size_MHz": 0.085, "highest_NQR_line_MHz": 0.018}, "Cs2": {"Vzz_1e21_V_per_m2": 0.6, "asymmetry": 0.0, "isotope": "133Cs", "quadrupole_coupling_size_MHz": 0.05, "highest_NQR_line_MHz": 0.011}, "Sr": {"Vzz_1e21_V_per_m2": -0.3, "asymmetry": 0.0, "isotope": "87Sr", "quadrupole_coupling_size_MHz": 2.19, "highest_NQR_line_MHz": 0.365}, "Ca": {"Vzz_1e21_V_per_m2": 0.195, "asymmetry": 0.0, "Vzz_axis": "along c", "isotope": "43Ca", "quadrupole_coupling_size_MHz": 0.192, "highest_NQR_line_MHz": 0.041}, "F1": {"Vzz_1e21_V_per_m2": -0.53, "asymmetry": 0.02}, "F2": {"Vzz_1e21_V_per_m2": 0.137, "asymmetry": 0.07}}}, "ground_state": {"method": "r²SCAN", "program": "dft", "energy_above_hull_meV_per_atom": 13, "magnetic_order": "none"}, "run_times": {"this_property": ["r²SCAN single point with electric field gradients (15 atoms, 144 k-points): 25 s on 4 vCPUs (Intel Xeon)."]}}